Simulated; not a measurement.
{"formula": "Sc6TeSe2S3", "space_group": "C2/m", "property": "electric field gradients and quadrupole couplings", "method": {"name": "r²SCAN", "program": "dft", "known_error": "In our tests on 74 crystals, 83 quadrupole couplings of various elements lay typically 10% from the measured ones, and within 25% four times in five, though small ones can be far off."}, "notes": ["The gradients are for atoms at rest. Vzz is the tensor's principal value of largest size. A coupling is the size of eQVzz/h, for the isotope's tabulated quadrupole moment Q (Stone, IAEA, INDC(NDS)-0833, 2021). A site's number counts its element's sites in the structure's order.", "Spin–orbit coupling is left out, which can move the gradients at and beside Te. In our tests it moved some heavy elements' by next to nothing, and Bi's in Bi₂Se₃ by over half."], "caution": "Some of these results are doubtful; see the notes after them.", "structure": {"cell": {"a": 16.727, "b": 3.801, "c": 7.711, "beta": 104.11}, "sites": [["Sc", "4i", 0.1603, 0, 0.5981], ["Sc", "4i", 0.179, 0, 0.0668], ["Sc", "4i", 0.4934, 0, 0.2825], ["Te", "2a", 0, 0, 0], ["Se", "4i", 0.3324, 0, 0.667], ["S", "2c", 0, 0, 0.5], ["S", "4i", 0.3351, 0, 0.1704]], "relaxed_in": "r²SCAN", "starting_structure": "a calculated one from the Alexandria database"}, "values": {"sites": {"Sc1": {"Vzz_1e21_V_per_m2": 0.25, "asymmetry": 0.23, "Vzz_axis": "at 49° to its shortest bond (to S)", "isotope": "45Sc", "quadrupole_coupling_size_MHz": 1.31, "highest_NQR_line_MHz": 0.28}, "Sc2": {"Vzz_1e21_V_per_m2": -1.09, "asymmetry": 0.25, "Vzz_axis": "towards a neighbouring S", "isotope": "45Sc", "quadrupole_coupling_size_MHz": 5.78, "highest_NQR_line_MHz": 1.23}, "Sc3": {"Vzz_1e21_V_per_m2": 1.13, "asymmetry": 0.15, "Vzz_axis": "towards a neighbouring S", "isotope": "45Sc", "quadrupole_coupling_size_MHz": 6.02, "highest_NQR_line_MHz": 1.29}, "Te": {"Vzz_1e21_V_per_m2": 4.83, "asymmetry": 0.33}, "Se": {"Vzz_1e21_V_per_m2": 3.88, "asymmetry": 0.2}, "S1": {"Vzz_1e21_V_per_m2": 1.34, "asymmetry": 0.82, "isotope": "33S", "quadrupole_coupling_size_MHz": 2.25, "highest_NQR_line_MHz": 1.24}, "S2": {"Vzz_1e21_V_per_m2": -1.31, "asymmetry": 0.06, "isotope": "33S", "quadrupole_coupling_size_MHz": 2.2, "highest_NQR_line_MHz": 1.1}}}, "ground_state": {"method": "r²SCAN", "program": "dft", "energy_above_hull_meV_per_atom": 60, "magnetic_order": "none"}, "notes_on_the_results": {"notes": ["At Te, Se, S1 and S2, a coarser mesh of k-points may change the gradient by up to a quarter, or by 0.04 × 10²¹ V/m² where it is small.", "Where the asymmetry is near 1, Vzz's sign and axis say little."]}, "run_times": {"this_property": ["r²SCAN single point with electric field gradients, 2 runs (12 atoms): 11 s (450 k-points) and 27 s (972 k-points) on 16 vCPUs (AMD EPYC)."]}}